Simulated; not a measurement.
{"formula": "Cu2Ga2TeS3", "space_group": "C2", "property": "point defect", "of": {"defect": "Cu on Ga's site"}, "method": {"name": "r²SCAN supercell at one k-point, searched from several starting structures in PBEsol, corrected for its size, and set against HSE06's band edges", "program": "VASP 6.6.1, with our DFT code for the band edges and the permittivity, and pydefect 0.10.1 for the correction"}, "notes": ["Charges from +4 to −4 were calculated, in a supercell of 48 atoms whose images lie 10.3 Å apart. There, at one mean-value k-point, away from Γ, VASP relaxed 28 defect structures with PBEsol, and then, with r²SCAN, the best at each charge that the defect held. A relaxation stops, often at its first step in the second functional, once it is predicted to gain under 4 meV more in the first or 8 meV in the second, and that gain is counted. One that runs out of steps may have up to 50 meV left. The size correction (after Kumagai and Oba) uses a static permittivity of 10.7 to 11.6 by axis.", "The band edges are HSE06's, by our DFT code, 1.8 eV apart. Aligned by the mean electrostatic potential, HSE06's valence-band top lies 0.63 eV below r²SCAN's, and its conduction-band bottom 0.17 eV above r²SCAN's, whose gap is 0.98 eV with the supercell's settings. These values leave out spin–orbit coupling, which narrows the ground state's gap by 0.02 eV. Unless it is said below, a deep level stays put while those edges move, so its depth changes by that edge's shift.", "Each charge's spin was chosen at a k-point that splits degenerate levels, and in PBEsol unless another came close there, so a higher one may be the true one. Only the nearest neighbours are listed, so longer bonds may be left out.", "The remaining notes are on the crystal's structure and ground state.", "r²SCAN puts Cu's and Ag's filled d levels too high, so such a compound's gap is typically 0.6 to 1.1 eV too narrow, and can close."], "caution": "Some of these results are doubtful; see the notes after them.", "values": {"stable_charges": null, "transition_levels": null, "formation_energy_with_fermi_level_at_valence_band_top_eV": null, "formation_energy_with_fermi_level_in_mid_gap_eV": null}, "structure": {"cell": {"a": 12.141, "b": 5.484, "c": 5.513, "beta": 116.31}, "sites": [["Cu", "4c", 0.1382, 0, 0.8629], ["Ga", "4c", 0.1301, 0.5417, 0.3961], ["Te", "2a", 0, 0.2593, 0], ["S", "2b", 0, 0.78, 0.5], ["S", "4c", 0.25, 0.2769, 0.746]], "relaxed_in": "r²SCAN", "starting_structure": "a calculated one from the Open Quantum Materials Database"}, "ground_state": {"method": "r²SCAN", "program": "our DFT code", "energy_above_hull_meV_per_atom": 42, "magnetic_order": "none"}, "notes_on_the_results": {"notes": ["The defect's levels aren't settled, since at a charge of −4 the whole cell rearranged. Started from the same rearrangement, the perfect supercell gains nothing that matters in PBEsol, so the rearrangement is the defect's own, and reaches too far for this cell.", "The study goes on without counting those runs of the defect, so none of the numbers below is settled. That leaves no calculated state at a charge of −4, though one there may be stable. It may lie far lower, so any formation energy below may be far too high, and any charge beyond those that were calculated is a guess. As the Fermi level rises through the gap, the defect's charge goes from 0 to −1, then −2. (0/−1) isn't settled: at a charge of 0, a further hole may well be held like the one before it, but this method can't show by how much. (−1/−2) lies 1.29 eV above the valence-band top and 0.48 eV below the conduction-band bottom. It isn't known whether the defect can turn positive. But one of the defect's orbitals is on the border between those that move with their band edge and those that don't, which leaves its formation energy and its level (−1/−2) unsettled.", "At a charge of −2, it has 3 S at 2.29 Å and 1 Te at 2.58 Å, where Ga had 3 S at 2.31 to 2.34 Å and 1 Te at 2.57 Å. At a charge of −1, with one unpaired electron and 36% of the atoms' spin on one Cu and one Te, it has 3 S at 2.26 to 2.31 Å and 1 Te at 2.59 Å, where Ga had 3 S at 2.31 to 2.34 Å and 1 Te at 2.57 Å.", "Formation energy, not settled: 0.25 eV with the Fermi level in mid-gap (1.09 eV or less at the valence-band top and −1.12 eV at the conduction-band bottom), under the conditions of growth that favour the defect most, with chemical potentials, counted from the elements at 0 K, of −0.03 eV for Cu and −1.00 eV for Ga, in equilibrium with solid CuGaTe₂ from the Materials Project and solid Cu₂GaTe₃ from Alexandria. Under the conditions that favour it least, it costs 0.57 eV more. Where the energy is below zero, the defect would form until it had moved the Fermi level. These energies put the crystal 42 meV per atom above its competing phases of other formulas, so it is taken as level with them, which narrows the chemical potentials' range or fixes them.", "At a charge of −2 the defect can capture a hole from the valence-band top, which frees 1.29 eV. Its luminescence isn't settled, since its level (−1/−2) turns on whether one of its orbitals moves with a band edge, which is in doubt, so these numbers are only for information. The atoms then move, by 1.4 amu^½ Å in mass-weighted distance, and give 0.09 eV to phonons, so the emission peaks at 1.20 eV. Of that relaxation, 0.05 eV is the correction for the cell's size, mostly for the ions' polarisation beyond it. The motion and its forces are only those within the cell. They relax too little within the cell for the phonons' energy to be told from noise, but by a classical estimate the band is 0.16 eV wide at half its height at 300 K. As it came, that energy is 26 meV, for a Huang–Rhys factor of 3.4, which is only for information. The two states' parabolas cross 4.1 eV up, which is the classical barrier to capture without light. Any error in HSE06's gap passes into these energies.", "At a charge of −4 at least one starting structure didn't settle, or rearranged the whole cell, and is left out. Where Cu has a partly filled d or f shell, its levels are less sure, since r²SCAN misplaces such a shell.", "These further numbers aren't settled. A state at a charge of −4 isn't counted, since the whole cell rearranged. If it is counted, then by r²SCAN's own states, at +4, +3, +2, +1, 0, −1, −2 and −4, (0/−1) lies 0.48 eV inside the valence band, and the uncounted state at a charge of −4 misses being stable by 0.98 eV. A carrier in a wide orbital is counted from its band edge there, and moves with it from r²SCAN to HSE06. The energy of so spread a hole depends on the cell. At its one k-point, the perfect crystal's highest filled level lies 0.23 eV below the valence-band top."], "on_the_method": {"known_error": "This sort of defect wasn't checked systematically, but donors' levels deeper than 0.1 eV were 0.4 eV from measured ones on average, and anion vacancies' 0.6 eV; formation energies were 0.5 eV off for Schottky and Frenkel pairs, nearly all in halides, and a like calculation of neutral oxygen vacancies was 0.8 eV off."}}, "run_times": {"this_property": ["Our DFT code, r²SCAN single point (8 atoms, 60 k-points): 8 s on 4 vCPUs (AMD EPYC).", "Our DFT code, HSE06 single point with band energies (8 atoms, 5×5×5 k-mesh, bands at 3 k-points): 2.5 min on 16 vCPUs (AMD EPYC).", "Our DFT code, r²SCAN single point with band energies (8 atoms, 128 k-points, bands at 4 k-points): 13 s on 4 vCPUs (AMD EPYC).", "Our DFT code, r²SCAN DFPT Γ-point phonons, permittivity and Born charges with their ground state (8 atoms, 128 k-points, 432-point k-mesh for the density and further k-points of its own for the field's response): 2.4 min on 16 vCPUs (AMD EPYC).", "pydefect, finite-size charge corrections, 38 runs: 2 to 3 s each on 4 vCPUs (AMD EPYC), summing to 88 s.", "Its runs, timed or not, include those on the perfect crystal, and any on an element, but not those behind its hull of competing phases."]}}